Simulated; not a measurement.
{"compound": "Zr(C6H6NO)2(NMe2)2", "formula": "C16H24N4O2Zr", "g_per_mol": 395.6, "ligands_with_charges_guessed_from_their_bond_lengths": {"C6H6NO": "Cc1cccc([O-])n1, bound by 1 N and 1 O in the start", "NMe2": "C[N-]C, bound by 1 N in the start"}, "crystal": "This packing is hypothetical. The start is the measured structure of Ti(C6H6NO)2(NMe2)2 (at 100 K, Gilmour et al., 2015, doi:10.1039/c5dt01162k; COD 7035135), with its Ti replaced by Zr. A real crystal of the compound, if there is one, may pack or join in another way, which would probably make it less volatile. As it's used here, it's in P-1 and is made of molecules, with 2 C16H24N4O2Zr in a primitive cell.", "method": "Plane-wave PAW DFT in VASP 6.6.1, at 520 eV, without spin–orbit coupling. rev-vdW-DF2 relaxed the crystal, with its cell and in its starting symmetry unless a mode at Γ proved clearly unstable, and the free molecule. r²SCAN-D4, r²SCAN+rVV10 and, in all but the dearest crystals, PBE0-D4 are single points on those structures. The compound is taken to stay this crystal and to evaporate whole: melting, other crystal forms, the loss of a ligand and decomposition weren't calculated, so a value doesn't show that it can be sublimed. Each molecule is in a cube that keeps it over 9 Å from its images, with a dipole correction. The crystal's k-mesh is 2×2×2 for its energies, in a primitive cell of 9.0×9.5×12.2 Å. PBE0's exact exchange is cut off at 7 Å in both phases. No larger or smaller molecule was tried in the vapour. Its vibrations weren't calculated, so it has no vapour pressure, and the crystal's stability is untested.", "known_errors": ["In a check against measurements, rev-vdW-DF2 met our marks for enthalpies and temperatures, but missed our mark for changes between like compounds. They're mostly halides, carbonyls, cyclopentadienyls and β-diketonates, with no amide or alkoxide. Some vibrations, single points and gases' shapes were redone after its first scores.", "On 69 measured crystals the enthalpy's mean error was 13% in rev-vdW-DF2, 13% in r²SCAN-D4, 19% in r²SCAN+rVV10 and 11% in PBE0-D4, with biases of +8%, +3%, +17% and +3%. Part of that is the measurements', as two of one compound differ by 13% on average, in the 39 that have several. In rev-vdW-DF2 the change between 92 like pairs was off by 14 kJ/mol (81% of its mean size), with the right sign in 40 of the 53 changes of 10 kJ/mol or more.", "On 29, the kelvins at which a measured pressure is reached were off by 8%, 12%, 8% and 12%, in that order of methods, and the pressures by a mean 1.0, 1.6, 1.0 and 1.7 powers of ten. For the 16 metal-organics, hypothetical packings included, log10 of the calculated pressure over the measured one averaged +1.2, +1.9, +0.1 and +2.4, and 9 M(acac)3's entropies of sublimation were 12 to 20% too high, which r²SCAN+rVV10's high enthalpies offset.", "Hypothetical packings were off by 24% in 25 enthalpies and 15% in 6 temperatures, in rev-vdW-DF2. The worst temperature, ZrBr4's, was off by -44%.", "A second DFT program, our DFT code, repeated 44 early crystals' static energies on the same structures. It differed by a mean 1.5% in r²SCAN+rVV10, but was always lower in rev-vdW-DF2: by 4 to 7% for compounds with carbon, and by up to 18% for halides.", "In small crystals, 680 eV (six tested) or finer grids (five) moved the static energies by 0.6% at most. Another 3 Å on the least vacuum and the mesh's least repeat (eleven) moved them by up to 0.3%, or 2% in SbI3. A larger cell for the vibrations moved six crystals' entropies by up to 1.6%, and their lowest optical modes by up to 7%, but in 39 whose first cell had forces of over 0.04 eV/Å it moved the entropy by up to 6%, and in 17 of those a low mode by 10 to 58%. ", "For a random 30 early molecules of over 35 atoms, a longer search of the gas's shapes, from another seed, gained at most 0.6 kJ/mol (0.3% of the static energy). "], "spin": {"net_unpaired_electrons": "0", "about": "No other spin of the crystal's own molecule was calculated."}, "sublimation": [{"change": "Zr(C6H6NO)2(NMe2)2, crystal → Zr(C6H6NO)2(NMe2)2, gas", "static_energy_kJ_per_mol": {"rev-vdW-DF2": 132.3, "r²SCAN-D4": 122.4, "r²SCAN+rVV10": 139.9, "PBE0-D4": 116.6, "range": "23.3 kJ/mol, 18% of their mean size"}, "enthalpy_at_298_K_kJ_per_mol_guessed_as_2RT_less": {"rev-vdW-DF2": 127.3, "r²SCAN-D4": 117.4, "r²SCAN+rVV10": 134.9, "PBE0-D4": 111.7, "range": "23.2 kJ/mol, 19% of their mean size"}}], "parts_of_the_first_static_energy_kJ_per_mol": {"parting_the_rigid_molecules_in_rev-vdW-DF2": 137.7, "their_relaxing_in_the_gas_in_rev-vdW-DF2": -5.4, "the_D4_term_of_r²SCAN-D4": 78.8, "the_D4_term_of_PBE0-D4": 129.4}, "in_rev-vdW-DF2": {"mean_bonds_Å": {"relaxed_crystal": {"Zr–O": 2.17, "Zr–N": 2.224}, "gas": {"Zr–O": 2.167, "Zr–N": 2.222}}, "crystal": {"density_g_per_cm3": 1.466, "short_contacts_between_molecules_Å": {"C···H": 2.52, "O···H": 2.35, "H···H": 2.28}, "space_group": "P-1", "hall_symbol": "-P 1", "cell_Å_and_degrees": [8.994, 9.486, 12.249, 83.837, 76.749, 61.801], "fractional_sites": "Zr 0.4152 0.3680 0.2776; O 0.6000 0.4493 0.1932; O 0.3707 0.1664 0.3454; N 0.3095 0.4733 0.4320; N 0.2245 0.5079 0.1884; N 0.7089 0.2301 0.2982; N 0.5355 0.1268 0.1725; C 0.0027 0.0910 0.3137; C 0.6764 0.8765 0.0775; C 0.0355 0.2033 0.2422; C 0.5993 0.8121 0.1672; C 0.8359 0.1072 0.3405; C 0.6440 0.0348 0.0828; C 0.9048 0.3279 0.1970; C 0.4942 0.9046 0.2614; C 0.7864 0.9936 0.4147; C 0.7302 0.1085 0.9934; C 0.2433 0.4270 0.5413; C 0.2962 0.6327 0.4312; C 0.2516 0.4920 0.0679; C 0.0578 0.6413 0.2315; C 0.7397 0.3380 0.2276; C 0.4648 0.0641 0.2620; H 0.1056 0.9923 0.3486; H 0.7619 0.8044 0.0038; H 0.1645 0.1938 0.2225; H 0.6218 0.6885 0.1638; H 0.9264 0.4169 0.1411; H 0.4362 0.8574 0.3342; H 0.8849 0.9159 0.4630; H 0.7671 0.9167 0.3638; H 0.6626 0.0588 0.4731; H 0.6356 0.2207 0.9616; H 0.8088 0.0263 0.9223; H 0.8149 0.1383 0.0281; H 0.3126 0.4270 0.6056; H 0.2567 0.3062 0.5369; H 0.1051 0.5113 0.5712; H 0.1614 0.7238 0.4627; H 0.3377 0.6676 0.3448; H 0.3774 0.6393 0.4844; H 0.1569 0.4618 0.0452; H 0.3814 0.3970 0.0337; H 0.2375 0.6039 0.0232; H 0.0453 0.7559 0.1905; H 0.0390 0.6540 0.3225; H 0.9501 0.6248 0.2160"}, "gas": {"Zr(C6H6NO)2(NMe2)2": {"search": "The learned potential OrbMol-v2 relaxed 24 shaken starts, with any groups turned, and no other isomer tried. DFT relaxed the shape that it has in the crystal's start, and the potential's lowest. They ended within 0.3 kJ/mol.", "ligand_atoms_at_bonding_distance": "Zr has 4 N and 2 O", "dipole_D": 3.04, "structure_Å": "Zr -0.478 -0.045 0.868; O -2.033 -0.013 -0.629; O 1.654 0.046 1.284; N -0.720 1.485 2.207; N -1.243 -1.673 1.880; N -0.285 1.304 -1.108; N 1.087 -1.260 -0.442; C -0.072 2.523 -3.136; C 2.674 -2.271 -1.895; C -1.316 2.030 -3.556; C 3.716 -1.734 -1.124; C 0.426 2.135 -1.893; C 1.355 -2.013 -1.530; C -2.043 1.164 -2.752; C 3.442 -0.943 -0.019; C 1.756 2.586 -1.366; C 0.182 -2.543 -2.300; C 0.192 2.404 2.851; C -2.116 1.729 2.544; C -1.795 -2.833 1.202; C -1.308 -1.810 3.325; C -1.487 0.811 -1.508; C 2.089 -0.711 0.300; H 0.504 3.200 -3.767; H 2.885 -2.885 -2.771; H -1.715 2.330 -4.528; H 4.753 -1.934 -1.403; H -3.012 0.760 -3.045; H 4.224 -0.496 0.596; H 2.191 3.374 -1.995; H 2.461 1.738 -1.332; H 1.656 2.957 -0.335; H -0.375 -3.279 -1.698; H 0.506 -3.031 -3.229; H -0.520 -1.732 -2.548; H -0.006 3.454 2.550; H 1.229 2.152 2.587; H 0.094 2.361 3.956; H -2.291 1.643 3.637; H -2.777 0.996 2.046; H -2.446 2.739 2.228; H -1.204 -3.750 1.404; H -1.820 -2.671 0.113; H -2.836 -3.034 1.531; H -2.352 -1.967 3.671; H -0.912 -0.909 3.817; H -0.714 -2.678 3.678"}}}, "run_times": ["r²SCAN single point on a molecule, to choose its spin, in VASP (47 atoms): 38 s on 16 vCPUs (AMD EPYC).", "rev-vdW-DF2 relaxation of a crystal and its cell in VASP (94 atoms): 1,599 s on 16 vCPUs (Intel Xeon).", "single points on a crystal, up to r²SCAN+rVV10, in VASP (94 atoms): 577 s on 16 vCPUs (Intel Xeon).", "single points on a crystal, up to PBE0, in VASP (94 atoms): 5,108 s on 16 vCPUs (AMD EPYC).", "rev-vdW-DF2 single point on a molecule in its crystal's shape, in VASP (47 atoms): 132 s on 16 vCPUs (Intel Xeon).", "a search of a molecule's shapes, with the learned potential OrbMol-v2 (47 atoms): 213 s on 8 vCPUs (AMD EPYC).", "rev-vdW-DF2 relaxation of a molecule in VASP, 2 runs (47 atoms): 2,032 to 2,392 s each on 16 vCPUs (AMD EPYC).", "single points on a molecule, up to r²SCAN+rVV10, in VASP (47 atoms): 441 s on 16 vCPUs (Intel Xeon).", "single points on a molecule, up to PBE0, in VASP (47 atoms): 286 s on 16 vCPUs (AMD EPYC)."]}